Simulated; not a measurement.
{"formula": "RhSbS4", "space_group": "C2/m", "property": "electric field gradients and quadrupole couplings", "method": {"name": "r²SCAN+rVV10", "program": "dft", "known_error": "In our tests on 74 crystals, 83 quadrupole couplings of various elements lay typically 10% from the measured ones, and within 25% four times in five, though small ones can be far off."}, "notes": ["The gradients are for atoms at rest. Vzz is the tensor's principal value of largest size. A coupling is the size of eQVzz/h, for the isotope's tabulated quadrupole moment Q (Stone, IAEA, INDC(NDS)-0833, 2021). A site's number counts its element's sites in the structure's order.", "Spin–orbit coupling is left out, which can move the gradients at and beside Sb. In our tests it moved some heavy elements' by next to nothing, and Bi's in Bi₂Se₃ by over half.", "The remaining notes are on the crystal's structure and ground state.", "The gap in r²SCAN+rVV10 is typically 20 to 30% too narrow, by our tests."], "structure": {"cell": {"a": 11.545, "b": 3.573, "c": 6.148, "beta": 100.78}, "sites": [["Rh", "2a", 0, 0, 0], ["Sb", "2d", 0, 0.5, 0.5], ["S", "4i", 0.1236, 0, 0.3546], ["S", "4i", 0.3873, 0, 0.1127]], "relaxed_in": "r²SCAN+rVV10", "starting_structure": "a calculated one from the Alexandria database"}, "values": {"sites": {"Rh": {"Vzz_1e21_V_per_m2": 2.49, "asymmetry": 0.18}, "Sb": {"Vzz_1e21_V_per_m2": -9.43, "asymmetry": 0.36, "Vzz_axis": "at 19° to its shortest bond (to S)", "isotope": "121Sb", "quadrupole_coupling_size_MHz": 124, "highest_NQR_line_MHz": 36.3}, "S1": {"Vzz_1e21_V_per_m2": -5.84, "asymmetry": 0.09, "isotope": "33S", "quadrupole_coupling_size_MHz": 9.8, "highest_NQR_line_MHz": 4.91}, "S2": {"Vzz_1e21_V_per_m2": 8.52, "asymmetry": 0.78, "isotope": "33S", "quadrupole_coupling_size_MHz": 14.3, "highest_NQR_line_MHz": 7.84}}}, "ground_state": {"method": "r²SCAN+rVV10", "program": "dft", "energy_above_hull_meV_per_atom": 0, "magnetic_order": "none"}, "notes_on_the_results": {"notes": ["By Löwdin's projections, Sb's p orbital along the axis of Vzz holds 0.83 electrons, and the two across it 0.80 each on average. These counts move charge from anions to cations, so they compare only between sites with like neighbours, and to about 0.03 electron. In our tests an imbalance of under 0.2 electron followed the gradient poorly."]}, "run_times": {"this_property": ["r²SCAN+rVV10 single point with electric field gradients (6 atoms, 324 k-points): 13 s on 4 vCPUs (Intel Xeon).", "r²SCAN+rVV10 single point (6 atoms, 324 k-points): 13 s on 4 vCPUs (AMD EPYC).", "Together these used 1.7 vCPU-minutes."]}}